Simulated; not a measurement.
{"formula": "Au2O3", "space_group": "Fdd2", "property": "large polarons", "method": {"name": "r²SCAN, by Fröhlich's model and Feynman's solution of it, from the band masses, the Born charges and the vibrations at Γ", "program": "dft", "known_error": "In our tests on six simple semiconductors and halides, the electrons' coupling lay within 20% of the value that follows from measurements in five (listed by Devreese, arXiv:cond-mat/0004497) and was half of it in CuCl (whose measured phonon we took from memory), and holes, edges of d or f bands and compounds of Pb, Bi or Po weren't tested."}, "notes": ["Spin–orbit coupling is left out. Where an edge is made of the levels of Au, other than s levels, it can change that carrier's mass severalfold, and the other values change with the mass.", "Masses are in electron masses, at the polar phonons' energy from each band edge, and α is the Fröhlich coupling. The model leaves out short-range forces, which can trap a carrier whatever its α.", "Here k is in the reciprocal vectors of the cell that is given.", "The remaining notes are on the crystal's structure and ground state.", "In our tests on compounds of Rh, Ir, Pd, Pt or Au with oxygen or a halogen, the gap in r²SCAN was typically 30 to 50% narrower than HSE06's, which may itself be too wide."], "caution": "Some of these results are doubtful; see the notes after them.", "structure": {"cell": {"a": 10.534, "b": 12.867, "c": 3.911}, "sites": [["Au", "16b", 0.1167, 0.2045, 0], ["O", "8a", 0, 0, 0.0648], ["O", "16b", 0.0187, 0.3321, 0.1348]], "relaxed_in": "r²SCAN", "starting_structure": "a measured one from the Crystallography Open Database"}, "values": {"electron_frohlich_coupling": 0.241, "electron_polaron_binding_meV": 16, "electron_polaron_mass_m_e": 1.1, "hole_frohlich_coupling": 0.364, "hole_polaron_binding_meV": 24, "hole_polaron_mass_m_e": 2.7, "mean_longitudinal_polar_phonon_meV": 65}, "ground_state": {"method": "r²SCAN", "program": "dft", "energy_above_hull_meV_per_atom": 0, "magnetic_order": "none"}, "notes_on_the_results": {"notes": ["ε∞ is 7.95 and ε₀ is 9.14, and 1/ε∞ − 1/ε₀, as a mean over directions, is 0.0161. The longitudinal polar modes that screen most lie between 35 and 81 meV.", "Electrons, at a point near k = (1, 0.67, 0.28): the conductivity mass is 1.0, and α uses ⟨√m⟩² = 1.0. Summed over the polar modes, α is 0.24, and with a mean phonon of 65 meV the length √(ħ/2mω) is 7.6 Å. The polaron is bound by 15.8 meV, and its mass is 1.1.", "Holes, at a point near k = (0, 0, 0.38): the conductivity mass is 2.6, and α uses ⟨√m⟩² = 2.3. Summed over the polar modes, α is 0.36, and with a mean phonon of 65 meV the length √(ħ/2mω) is 5.0 Å. That is only a few atomic spacings, so the model's values are rough. The polaron is bound by 23.9 meV, and its mass is 2.7. Another valley at Γ, 0.07 eV further from the gap, is left out.", "Each band within 0.12 eV of an edge is calculated out to 0.4 Å⁻¹ from it, and interpolated smoothly between the calculated directions. The conductivity mass is from the carriers' mean squared speed in those bands, by Boltzmann's weights. Their kT is set to two fifths of the phonons' energy, so that a parabolic band's current would be carried at that energy.", "For the coupling and the range of masses, a band is taken as a parabola in each direction, which understates α and the polaron's mass where it flattens further out. Where it doesn't reach the phonons' energy, the parabola is fitted where it comes nearest to that, and is rough. In the coupling, a split-off band counts by its Boltzmann factor at 300 K, or is left out if it's over 0.04 eV away and flat in some direction. A polaron's mass is the conductivity mass times the factor that Feynman's whole solution gives for the ellipsoid that best fits its band.", "With so narrow a calculated gap, ε∞ and a light band's mass can be far off, and the polarons' values with them."]}, "run_times": {"this_property": ["r²SCAN DFPT Γ-point phonons, permittivity and Born charges with their ground state (10 atoms, 160 k-points, 640-point k-mesh for the field's response in a reduced basis): 6.2 min on 16 vCPUs (AMD EPYC).", "r²SCAN single point with band energies (10 atoms, 81 k-points, bands at 204 k-points): 8 s on 16 vCPUs (AMD EPYC).", "r²SCAN single point with band energies, 6 runs (10 atoms, 81 k-points): from 5 s (bands at 4 k-points) to 36 s (bands at 106 k-points) on 4 vCPUs, summing to 84 s.", "Together these used 1.8 vCPU-hours."]}}